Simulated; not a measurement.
{"formula": "Ba3Mg2Ag7", "space_group": "R-3m", "property": "relaxed structure and formation energy", "method": {"name": "r²SCAN", "program": "dft", "known_error": "On alloys and other crystals with few anions or none in our tests, it missed measured formation enthalpies by 0.05 eV per atom and volumes by 1.5% on average. Its competing phases and elements may have used any of our builds. Put on one zero, their energies agreed within 0.13 meV per atom in nine of ten, but about one magnetic run in fifty ended in another state."}, "notes": ["A learned potential took the relaxation's first steps, and DFT finished it. No distortion of lower symmetry was looked for, except any that an order of spins or orbitals brings, so the crystal may be unstable against one.", "The hull is built from a list of measured and predicted phases of these elements, in the same method. Most of those were relaxed by a learned potential and then loosely by DFT, which in a few left the potential's cell as it was.", "In our tests the cohesive energies of 22 transition metals missed by 0.4 eV per atom on average, and a compound carries its elements' errors in proportion.", "The states at the Fermi level are averaged over about 0.1 eV.", "A label such as Ba1 counts that element's sites, in the structure's order.", "The formation energy is relative to bcc Ba, hcp Mg and fcc Ag.", "Our list of phases has no other structure of this formula, so none was compared."], "values": {"formation_energy_eV_per_atom": -0.192, "energy_above_hull_meV_per_atom": 71, "cohesive_energy_eV_per_atom": 2.66, "band_gap_eV": 0.0, "states_at_fermi_level_per_eV_per_atom": 0.4, "unenhanced_sommerfeld_coefficient_mJ_per_K2_per_mol_of_atoms": 0.93, "density_g_per_cm3": 6.72, "volume_Å3_per_atom": 25.03, "magnetic_order": "none", "dimensions_of_bonding": 3, "is_polar": false, "nearest_neighbours_Å": {"Mg–Ag": 2.79, "Ag–Ag": 2.94, "Ba–Ag": 3.53, "Ba–Mg": 3.54}, "neighbours": {"Ba1": "6 Mg at 3.54 Å, 12 Ag at 3.78 Å and 2 Ba at 4.01 Å", "Ba2": "12 Ag (3 at 3.53, 6 at 3.55 and 3 at 3.59 Å) and 4 Ba (3 at 3.74 and 1 at 4.01 Å)", "Mg": "6 Ag (3 at 2.79 and 3 at 2.89 Å), 3 Ba at 3.54 Å and 3 Mg at 3.54 Å", "Ag1": "6 Ag at 2.95 Å and 6 Ba at 3.59 Å [icosahedron]", "Ag2": "2 Mg at 2.79 and 2.89 Å, 5 Ag (2 at 2.94, 1 at 2.95 and 2 at 3.18 Å) and 5 Ba (1 at 3.53, 2 at 3.55 and 2 at 3.78 Å) [icosahedron]"}, "lowest_mixture_of_other_formulas": [{"formula": "BaAg2", "space_group": "P6/mmm", "share_of_atoms": 0.688, "formation_energy_eV_per_atom": -0.291, "structure_is_from": "the Materials Project"}, {"formula": "MgAg", "space_group": "Pm-3m", "share_of_atoms": 0.167, "formation_energy_eV_per_atom": -0.211, "structure_is_from": "the Materials Project"}, {"formula": "BaMg4Ag2", "space_group": "P4_2/mnm", "share_of_atoms": 0.146, "formation_energy_eV_per_atom": -0.191, "structure_is_from": "Alexandria"}], "energy_above_that_mixture_meV_per_atom": 71}, "structure": {"cell": {"a": 6.126, "c": 27.73}, "sites": [["Ba", "3a", 0, 0, 0], ["Ba", "6c", 0, 0, 0.1447], ["Mg", "6c", 0, 0, 0.3291], ["Ag", "3b", 0, 0, 0.5], ["Ag", "18h", 0.1601, 0.8399, 0.4132]], "relaxed_in": "r²SCAN", "before_relaxation": {"source": "a calculated one from the Alexandria database", "space_group": "R-3m", "cell": {"a": 6.19, "c": 27.911}, "sites": [["Ba", "3a", 0, 0, 0], ["Ba", "6c", 0, 0, 0.1439], ["Mg", "6c", 0, 0, 0.3302], ["Ag", "3b", 0, 0, 0.5], ["Ag", "18h", 0.162, 0.838, 0.4129]]}}, "notes_on_the_results": {"notes": ["The BaAg₂ in the mixture lies 7 meV per atom below a measured form, which is in space group Imma (COD 2009180).", "No lower state came from starting with parallel or opposed spins."]}, "run_times": {"relaxation_and_ground_state": ["The learned potential PET-MAD, first guess at the structure, which DFT may not use (12 atoms): 16 s on 4 vCPUs (AMD EPYC).", "r²SCAN single point, 10 runs (12 atoms): from 14 s (32 k-points, spin-polarised) to 33 s (320 k-points) on 4 vCPUs, summing to 3.3 min.", "r²SCAN single point, 3 runs (24 atoms, spin-polarised, light settings): from 15 s (98 k-points) to 28 s (100 k-points) on 16 vCPUs (AMD EPYC), summing to 61 s.", "r²SCAN relaxation (12 atoms, 196 k-points, 5 steps): 13 s on 16 vCPUs (AMD EPYC).", "r²SCAN single point with band energies (12 atoms, 196 k-points, bands at 98 k-points): 14 s on 16 vCPUs (AMD EPYC).", "Together these used 38 vCPU-minutes."]}}